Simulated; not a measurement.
{"formula": "Sr2ScPd3As4", "space_group": "P-4m2", "property": "orbital make-up of the electronic states", "method": {"name": "r²SCAN, with Löwdin's projections of the states", "program": "our DFT code", "known_error": "In our tests on 61 crystals, our DFT code and VASP agreed within 0.05 eV on a centre and 1 point on a share nine times in ten, but another choice of orbitals often changes a share by 10 to 60% of itself, and typically moves a centre by 0.1 eV, or by 0.3 for an early metal's d and 0.7 for a metal's p."}, "notes": ["Our DFT code projects the states on free atoms' orbitals, made orthogonal by Löwdin's method, and our own script averages over energy, so counts and shares are approximate.", "A shell's centre is the mean energy of the middle 80% of its filled states, over all its element's atoms, and its marks are the means around their 10% and 90% points. Its count includes its share of the bonds, so a formally empty shell has one too.", "Energies are from the Fermi level, and states are counted down to −12 eV, or −17 for Sc 3d, As 4s and As 4p. A shell may have gaps between its marks, so its centre is a mean and needn't be a level. Weight in a distant band can pull a mark far out, and the centre too.", "Densities of states are of both spins, and are converged to about 5%, except beside narrow peaks and in dips. Those at the Fermi level are averaged over about 0.1 eV, so beside a steep edge they take in its tail.", "The rest of the states lies in shells that aren't named, such as most elements' outer s, or in no orbital, as between the atoms. Most metals' empty p shells aren't projected on, so their neighbours' counts and shares take in part of that weight.", "The empty d shell of Sr is projected on for the shares, and not for the counts.", "The d shells of Sr and Sc are wide enough to take in part of the neighbours' states, so their weight in the filled states and at the Fermi level can be too high."], "structure": {"cell": {"a": 4.413, "c": 10.725}, "sites": [["Sr", "2g", 0, 0.5, 0.2668], ["Sc", "1a", 0, 0, 0], ["Pd", "1b", 0.5, 0.5, 0], ["Pd", "2g", 0, 0.5, 0.6141], ["As", "1c", 0.5, 0.5, 0.5], ["As", "1d", 0, 0, 0.5], ["As", "2g", 0, 0.5, 0.8576]], "relaxed_in": "r²SCAN", "starting_structure": "a calculated one from the Alexandria database"}, "values": {"filled_shells": {"Sc 3d": {"electrons_per_atom": 1.9, "centre_eV": -2.07, "lower_mark_eV": -6.4, "upper_mark_eV": -0.3}, "Pd 4d": {"electrons_per_atom": 9.3, "centre_eV": -3.27, "lower_mark_eV": -5.1, "upper_mark_eV": -1.4}, "As 4s": {"electrons_per_atom": 1.7, "centre_eV": -11.17, "lower_mark_eV": -12.5, "upper_mark_eV": -6.0}, "As 4p": {"electrons_per_atom": 4.0, "centre_eV": -3.25, "lower_mark_eV": -5.7, "upper_mark_eV": -0.8}}, "states_at_the_fermi_level_per_eV_per_atom": 0.38, "mean_states_per_eV_per_atom_in_ranges_from_the_fermi_level": {"−1.5 to 0 eV": 0.54, "−0.3 to 0 eV": 0.42, "0 to 0.3 eV": 0.29, "0 to 1.5 eV": 0.33}, "shares_at_the_fermi_level_percent": {"As 4p": 40, "Pd 4d": 30, "Sc 3d": 14, "Sr 4d": 8, "As 4s": 3, "the rest": 5}, "states_at_the_fermi_level_per_eV_per_atom_of_its_element": {"Sr 4d": 0.16, "Sc 3d": 0.52, "Pd 4d": 0.38, "As 4s": 0.033, "As 4p": 0.38}}, "ground_state": {"method": "r²SCAN", "program": "our DFT code", "energy_above_hull_meV_per_atom": 76, "magnetic_order": "none"}, "notes_on_the_results": {"notes": ["Within 1.5 eV of the Fermi level the density of states, per eV and atom and averaged over about 0.1 eV, is highest (0.76) at −1.30 eV. Within 1.5 eV of the Fermi level it is lowest (0.18) at +0.70 eV."]}, "run_times": {"this_property": ["Our DFT code, r²SCAN single point with density of states, 2 runs (10 atoms, 256 k-points, 1,350-point k-mesh for the density of states): 33 to 40 s each on 16 vCPUs (AMD EPYC).", "Of these, the runs added for the analysis of the shells (methods run: r²SCAN) used 11 vCPU-minutes.", "Of these, the runs added for the analysis of the Fermi level (methods run: r²SCAN) used 8.8 vCPU-minutes.", "A calculation may also rest on runs that weren't added for it."]}}